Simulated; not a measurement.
{"material": "AlN with Sc on 29.2% of the cation sites, stress-free", "wanted": "its permittivity, stiffness and piezoelectric constants", "series": ["AlN with n Sc on cation sites, in a cell of 48 formula units, stress-free: the number n changes"], "method": "Plane-wave PAW DFT in our DFT code, at 0 K, in a neutral periodic cell of 48 formula units, Al34Sc14N48, with a smooth cutoff centred at 570 eV (510 in HSE06). Structures were searched with the learned potential PET-MAD, and relaxed on the forces of r²SCAN+rVV10. The cations are in one fixed quasi-random arrangement. The cell's a and c are relaxed, and it keeps its hexagonal shape. Values in r²SCAN, PBEsol, LDA and HSE06 are each relaxed again in that functional, on its own lattice. Gaps are between the last filled and the first empty level on four k-points that include Γ, after a search for lower electronic states. Optical permittivities and Born charges are by perturbation theory, on k-points that our DFT code refines. The ions' harmonic response, the stiffness and the Berry phases are by finite differences on the k-point (¼, ¼, ¼), and in HSE06 on those four points.", "definitions": "Permittivities are relative and at fixed strain, stiffnesses are at fixed field, and piezoelectric constants are the proper ones. All are those of one domain, with no part from moving walls, hopping defects or a change of phase. Axis 3 is c, from a cation to the anion that it bonds along c, and the tensors are averaged about it. d33f = e33/C33 and e31f = e31 − e33·C13/C33 are a clamped film's, kt² = e33²/(e33² + ε₀·ε33·C33), and the sound speed is the longitudinal one at open circuit. The effective polar frequency is that at which one vibration with all the Born charges' strength would give the ions' part of the permittivity. The shifts are means along axis 3, for a field or a strain along it, and linearity is tested only there. Coordinations are Hoppe's effective ones.", "known_errors": ["Mean errors of r²SCAN+rVV10 against measurements at room temperature, with marks that were set beforehand: undoped wurtzites' stiffness, 5% on 15 values (mark 10%); undoped wurtzites' piezoelectric constants, 17% on 6 values (mark 20%); undoped wurtzites' static permittivity, 8% on 5 values (mark 15%); AlScN's stiffness, 5% on 14 values (mark 10%) and 8% on 6 changes with doping (mark 50%); AlScN's piezoelectric constants e, 10% on 11 values (mark 20%) and 22% on 2 changes with doping (mark 50%); AlScN's piezoelectric constants d, 13% on 7 values (mark 30%); d33 in wurtzite alloys other than AlScN, 57% on 4 values (mark 30%), which misses; their gain in d33, 37% on 6 changes with doping (mark 50%); AlN alloys' coupling, 36% on 7 values (mark 30%) and 65% on 2 changes with doping (mark 50%), which misses; AlN alloys' sound speed, 6% on 5 values (mark 7%) and 20% on 3 changes with doping (mark 50%); AlN alloys' static permittivity, 19% on 8 values (mark 20%); wurtzites' optical permittivity, 12% on 11 values (mark 10%) and 37% on 5 changes with doping (mark 50%), which misses.", "For AlN and its alloys alone, the sizes were off by these amounts: static permittivity −35 to +15% (9 values); constants e −13 to +24% (14 values); constants d −22 to +28% (9 values); coupling −4 to +94% (7 values); stiffness −16 to +14% (19 values); optical permittivity −6 to −3% (3 values).", "Most alloys' measured values are films' or resonators', and laboratories differ by up to about half, so that error may not all be the method's. Strained films, GaN's piezoelectric constants and hosts other than AlN, GaN and ZnO weren't checked against measurements.", "Against denser k-meshes, in three alloys, the semilocal permittivities, stiffnesses and e33 moved by 0.2% at most, and the shears' e by under 2%.", "In 8 polar cells VASP, along our DFT code's patterns of shifts, differed on average by 12.6% in the ions' part of ε33, 1.2% in e33 and 0.3% in C33.", "In 12 nitride alloys, the standard deviation between two or three quasi-random arrangements was 0 to 8% in e33, 1 to 12% in d33f and 0 to 5% in ε33."], "phases": {"wurtzite": {"static_permittivity_33": {"r²SCAN+rVV10": 12.3, "r²SCAN": 12.3, "PBEsol": 13.17, "LDA": 12.97, "HSE06": 12.17}, "static_permittivity_11": {"r²SCAN+rVV10": 9.24, "r²SCAN": 9.28, "PBEsol": 9.79, "LDA": 9.6, "HSE06": 9.06}, "optical_permittivity_33": {"r²SCAN+rVV10": 5.1, "r²SCAN": 5.08, "PBEsol": 5.59, "LDA": 5.53, "HSE06": 4.87}, "optical_permittivity_11": {"r²SCAN+rVV10": 4.88, "r²SCAN": 4.86, "PBEsol": 5.3, "LDA": 5.25, "HSE06": 4.67}, "e33_C_per_m2": {"r²SCAN+rVV10": 2.32, "r²SCAN": 2.23, "PBEsol": 2.45, "LDA": 2.59, "HSE06": 2.33}, "e31_C_per_m2": {"r²SCAN+rVV10": -0.73, "r²SCAN": -0.7, "PBEsol": -0.76, "LDA": -0.8, "HSE06": -0.72}, "e15_C_per_m2": {"r²SCAN+rVV10": -0.26, "r²SCAN": -0.25, "PBEsol": -0.27, "LDA": -0.28, "HSE06": -0.25}, "d33_pm_per_V": {"r²SCAN+rVV10": 17.1, "r²SCAN": 15.8, "PBEsol": 21.5, "LDA": 23.0, "HSE06": 17.2}, "d31_pm_per_V": {"r²SCAN+rVV10": -6.3, "r²SCAN": -5.9, "PBEsol": -7.9, "LDA": -8.4, "HSE06": -6.3}, "d15_pm_per_V": {"r²SCAN+rVV10": -2.5, "r²SCAN": -2.4, "PBEsol": -2.8, "LDA": -2.8, "HSE06": -2.4}, "d33f_pm_per_V": {"r²SCAN+rVV10": 9.91, "r²SCAN": 9.43, "PBEsol": 11.66, "LDA": 12.08, "HSE06": 10.04}, "e31f_C_per_m2": {"r²SCAN+rVV10": -2.04, "r²SCAN": -1.92, "PBEsol": -2.28, "LDA": -2.48, "HSE06": -2.05}, "thickness_coupling_kt2_percent": {"r²SCAN+rVV10": 17.4, "r²SCAN": 16.2, "PBEsol": 19.7, "LDA": 21.4, "HSE06": 17.9}, "C33_GPa": {"r²SCAN+rVV10": 234, "r²SCAN": 237, "PBEsol": 210, "LDA": 214, "HSE06": 232}, "C11_GPa": {"r²SCAN+rVV10": 323, "r²SCAN": 322, "PBEsol": 305, "LDA": 319, "HSE06": 325}, "C12_GPa": {"r²SCAN+rVV10": 149, "r²SCAN": 145, "PBEsol": 146, "LDA": 156, "HSE06": 148}, "C13_GPa": {"r²SCAN+rVV10": 132, "r²SCAN": 129, "PBEsol": 130, "LDA": 139, "HSE06": 132}, "C44_GPa": {"r²SCAN+rVV10": 104, "r²SCAN": 104, "PBEsol": 97, "LDA": 102, "HSE06": 106}, "sound_speed_along_c_km_per_s": {"r²SCAN+rVV10": 9.16, "r²SCAN": 9.17, "PBEsol": 8.8, "LDA": 8.88, "HSE06": 9.16}, "gap_eV": {"r²SCAN+rVV10": 3.77, "r²SCAN": 3.8, "PBEsol": 3.28, "LDA": 3.24, "HSE06": 4.67}, "lattice_constants_A": {"r²SCAN+rVV10": [3.239, 5.004], "r²SCAN": [3.242, 5.019], "PBEsol": [3.245, 4.992], "LDA": [3.221, 4.941], "HSE06": [3.24, 5.003]}, "what_explains_them_in_r²SCAN+rVV10": {"c_over_a": 1.545, "mean_u": 0.3923, "least_and_most_buckling_of_a_column_A": [0.35, 0.63], "volume_per_cation_site_A3": 22.73, "density_g_per_cm3": 3.377, "by_element": {"Al": {"coordination": 4.0, "bond_A": 1.904, "bader_charge_e": 2.49, "born_charge_11_33_e": [2.62, 2.74], "shift_against_N_pm_per_MV_per_cm": 0.25, "shift_against_N_pm_per_percent_of_strain": 1.03}, "Sc": {"coordination": 4.0, "bond_A": 2.074, "bader_charge_e": 1.88, "born_charge_11_33_e": [2.99, 3.24], "shift_against_N_pm_per_MV_per_cm": 0.42, "shift_against_N_pm_per_percent_of_strain": 2.19}, "N": {"coordination": 3.8, "bond_A": 1.937, "bader_charge_e": -2.32, "born_charge_11_33_e": [-2.73, -2.88]}}, "largest_shear_stress_that_the_held_shape_leaves_GPa": 0.6, "effective_polar_frequency_11_33_per_cm": [621, 509], "ions'_part_of_the_permittivity_33": {"linear": 7.2, "between fields of ±1 MV/cm": 7.18}, "with_the_ions_clamped": {"e33_C_per_m2": -0.51, "C33_GPa": 377}, "ions'_part_of_e33_C_per_m2": {"linear": 2.83, "between strains of ±0.5%": 2.83}}}}, "changes": {"from": "AlN, stress-free", "the wurtzite phase's static permittivity along c": {"r²SCAN+rVV10": 3.15, "r²SCAN": 3.13, "PBEsol": 3.38, "LDA": 3.44, "HSE06": 3.02, "methods_agree_on_the_sign": "yes"}, "the wurtzite phase's e33, in C/m²": {"r²SCAN+rVV10": 0.81, "r²SCAN": 0.77, "PBEsol": 0.86, "LDA": 0.95, "HSE06": 0.8, "methods_agree_on_the_sign": "yes"}, "the wurtzite phase's d33 with its plane clamped, in pm/V": {"r²SCAN+rVV10": 5.99, "r²SCAN": 5.62, "PBEsol": 7.18, "LDA": 7.65, "HSE06": 6.02, "methods_agree_on_the_sign": "yes"}, "the wurtzite phase's thickness coupling kt², in %": {"r²SCAN+rVV10": 10.6, "r²SCAN": 9.8, "PBEsol": 12.1, "LDA": 13.5, "HSE06": 10.8, "methods_agree_on_the_sign": "yes"}, "the wurtzite phase's C33, in GPa": {"r²SCAN+rVV10": -150, "r²SCAN": -147, "PBEsol": -144, "LDA": -157, "HSE06": -149, "methods_agree_on_the_sign": "yes"}}, "r²SCAN+rVV10_structure_of_the_wurtzite_phase": {"cell_A": [[9.716, 0.0, 0.0], [0.0, 11.22, 0.0], [0.0, 0.0, 10.009]], "fractional_positions": {"Al": "0.9995 0.0100 0.0012; 0.1615 0.2517 0.0029; 0.9977 0.1645 0.2520; 0.1609 0.4118 0.2496; 0.9934 0.0068 0.5033; 0.1524 0.2544 0.5005; 0.9948 0.1702 0.7522; 0.1572 0.4156 0.7528; 0.0024 0.4958 0.9993; 0.9981 0.6674 0.2555; 0.1580 0.9242 0.2555; 0.9910 0.4952 0.5040; 0.9952 0.6622 0.7480; 0.1591 0.9203 0.7507; 0.3298 0.1734 0.2607; 0.5040 0.4080 0.2581; 0.5097 0.2481 0.4989; 0.3319 0.4926 0.0084; 0.5021 0.7474 0.9989; 0.5083 0.9207 0.2576; 0.5120 0.7502 0.5050; 0.5051 0.9128 0.7462; 0.8361 0.2492 0.9996; 0.6704 0.1611 0.2582; 0.6743 0.9978 0.5042; 0.8324 0.2497 0.5043; 0.6749 0.1651 0.7468; 0.8370 0.4161 0.7542; 0.6629 0.4989 0.9982; 0.8387 0.9195 0.2564; 0.6767 0.5004 0.5057; 0.8318 0.7499 0.5063; 0.6728 0.6677 0.7505; 0.8399 0.9202 0.7469", "Sc": "0.1574 0.7513 0.9977; 0.1587 0.7528 0.4941; 0.3322 0.9997 0.0032; 0.5017 0.2528 0.0023; 0.3360 0.0000 0.4854; 0.3270 0.1664 0.7362; 0.5044 0.4170 0.7396; 0.3362 0.6681 0.2381; 0.3295 0.4933 0.4854; 0.3338 0.6668 0.7501; 0.6718 0.0002 0.9939; 0.8352 0.4131 0.2427; 0.8350 0.7506 0.9900; 0.6692 0.6692 0.2483", "N": "0.9988 0.0043 0.1926; 0.1618 0.2474 0.1954; 0.9933 0.1676 0.4424; 0.1434 0.4116 0.4365; 0.9994 0.0074 0.6922; 0.1460 0.2576 0.6889; 0.9998 0.1722 0.9433; 0.1658 0.4143 0.9459; 0.0131 0.5085 0.1874; 0.1546 0.7603 0.2111; 0.9827 0.6561 0.4450; 0.1483 0.9283 0.4416; 0.9974 0.4989 0.6948; 0.1517 0.7559 0.7064; 0.9976 0.6495 0.9340; 0.1536 0.9272 0.9399; 0.3342 0.0041 0.2223; 0.5027 0.2433 0.2127; 0.3293 0.1865 0.4540; 0.5198 0.4113 0.4507; 0.3330 0.9839 0.6967; 0.5147 0.2401 0.6882; 0.3214 0.1738 0.9445; 0.4973 0.4263 0.9457; 0.3341 0.4795 0.2050; 0.5041 0.7677 0.1856; 0.3474 0.6751 0.4498; 0.5205 0.9101 0.4455; 0.3169 0.4924 0.6913; 0.5161 0.7516 0.6928; 0.3389 0.6581 0.9678; 0.5005 0.9039 0.9340; 0.6715 0.9998 0.2042; 0.8324 0.2352 0.1896; 0.6719 0.1618 0.4483; 0.8313 0.4122 0.4509; 0.6716 0.9991 0.6970; 0.8339 0.2519 0.6947; 0.6786 0.1743 0.9343; 0.8336 0.4152 0.9504; 0.6534 0.4932 0.1872; 0.8466 0.7587 0.1975; 0.6715 0.6645 0.4553; 0.8367 0.9156 0.4492; 0.6850 0.5072 0.6949; 0.8356 0.7533 0.7001; 0.6570 0.6595 0.9424; 0.8500 0.9255 0.9339"}}, "run_times": ["one phase's search with PET-MAD, and its r²SCAN+rVV10 relaxations in our DFT code (96 atoms): 154 s on 4 vCPUs (AMD EPYC).", "one phase's search with PET-MAD, and its r²SCAN+rVV10 relaxations in our DFT code (96 atoms): 138 s on 8 vCPUs (AMD EPYC).", "r²SCAN+rVV10 relaxations and responses to fields and strains, for 1 phase, in our DFT code (96 atoms): 850 s on 8 vCPUs (AMD EPYC).", "the phases relaxed again in r²SCAN, in our DFT code, with steps from PET-MAD (96 atoms): 38 s on 4 vCPUs (AMD EPYC).", "r²SCAN relaxations and responses to fields and strains, for 1 phase, in our DFT code (96 atoms): 643 s on 8 vCPUs (AMD EPYC).", "the phases relaxed again in PBEsol, in our DFT code, with steps from PET-MAD (96 atoms): 33 s on 4 vCPUs (AMD EPYC).", "PBEsol relaxations and responses to fields and strains, for 1 phase, in our DFT code (96 atoms): 410 s on 8 vCPUs (AMD EPYC).", "the phases relaxed again in LDA, in our DFT code, with steps from PET-MAD (96 atoms): 41 s on 4 vCPUs (AMD EPYC).", "LDA relaxations and responses to fields and strains, for 1 phase, in our DFT code (96 atoms): 386 s on 8 vCPUs (AMD EPYC).", "HSE06 relaxations and responses to fields and strains, for 1 phase, in our DFT code (96 atoms): 122 s on one H200."]}